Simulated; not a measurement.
{"formula": "YZrSbO6", "space_group": "P-31c", "property": "spin–orbit splittings at the band edges", "method": {"name": "r²SCAN with spin–orbit coupling", "program": "dft", "known_error": "In our tests on 11 semiconductors with no atom heavier than tellurium, r²SCAN's split-off energies were typically 5% under the measured ones (in Carrier and Wei, arXiv:cond-mat/0403409), while its gaps are usually too narrow, and its spin splittings have had only one test against measurement (Sakano et al., arXiv:1205.3005)."}, "notes": ["The bands, and so the gap, were made self-consistent with spin–orbit coupling, with no atom moved.", "The crystal has an inversion, which with time reversal keeps every level twofold, so no band's spins are split.", "The remaining notes are on the crystal's structure and ground state.", "The gap in r²SCAN is typically 20 to 30% too narrow, by our tests."], "values": {"r²SCAN_gap_without_the_coupling_eV": 4.34, "r²SCAN_gap_with_the_coupling_eV": 4.33, "valence_top_at": "Γ", "conduction_bottom_at": "Γ", "valence_spin_splitting_meV": 0, "valence_spin_splitting_coefficient_α_eV_Å": 0, "conduction_spin_splitting_meV": 0, "conduction_spin_splitting_coefficient_α_eV_Å": 0}, "structure": {"cell": {"a": 5.364, "c": 9.611}, "sites": [["Y", "2b", 0, 0, 0], ["Zr", "2c", "1/3", "2/3", 0.25], ["Sb", "2d", "2/3", "1/3", 0.25], ["O", "12i", 0.0163, 0.3629, 0.6367]], "relaxed_in": "r²SCAN", "starting_structure": "a calculated one from the Alexandria database"}, "ground_state": {"method": "r²SCAN", "program": "dft", "energy_above_hull_meV_per_atom": 84, "magnetic_order": "none"}, "notes_on_the_results": {"notes": ["Without the coupling, the valence edge at Γ has three levels within 48 meV. With it, the second pair of levels there lies 9.4 meV lower than the first, and the third 53 meV lower. The closest fit to one threefold level has a split-off energy of 14 meV. That doesn't count as a value, since unrelated levels can fit so small an energy by chance.", "Without the coupling, the conduction edge isn't a threefold level that lies clear of the other bands, so it gets no split-off energy."]}, "run_times": {"this_property": ["r²SCAN+SOC single point with band energies (18 atoms, 48 k-points, with a search for the band edges over many further k-points): 15 s on 16 vCPUs (AMD EPYC)."]}}